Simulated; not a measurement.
{"formula": "Mg(NH3)2Cl2", "space_group": "C2/m", "property": "point defect", "of": {"defect": "Li on Mg's site"}, "method": {"name": "HSE06 supercell at one k-point, with the atoms held where r²SCAN+rVV10 left them after a search in PBEsol, and corrected for its size", "program": "VASP 6.6.1, with our DFT code for the band gap and the permittivities, and pydefect 0.10.1 for the correction"}, "notes": ["Charges from +1 to −1 were calculated, in a supercell of 88 atoms whose images lie 10.9 Å apart. There, at one mean-value k-point, away from Γ, VASP relaxed nine defect structures with PBEsol, and then, with r²SCAN+rVV10, the best at each charge that the defect held. A relaxation stops, often at its first step in the second functional, once it is predicted to gain under 4 meV more in the first or 8 meV in the second, and that gain is counted. One that runs out of steps may have up to 50 meV left. The size correction (after Kumagai and Oba) uses a static permittivity of 4.0 to 5.5 by axis.", "Only the nearest neighbours are listed, so longer bonds may be left out.", "The remaining notes are on the crystal's structure and ground state.", "The gap in r²SCAN+rVV10 is typically 20 to 30% too narrow, by our tests."], "caution": "Some of these results are doubtful; see the notes after them.", "values": {"host_band_gap_eV": 6.37, "stable_charges": [0, -1], "transition_levels": [{"charges": "0/-1", "above_valence_band_eV": 0.9, "below_conduction_band_eV": 5.47}]}, "structure": {"cell": {"a": 8.066, "b": 8.049, "c": 3.724, "beta": 90.97}, "sites": [["Mg", "2a", 0, 0, 0], ["N", "4i", 0.2654, 0, 0.0079], ["H", "4i", 0.316, 0, 0.7599], ["H", "8j", 0.1851, 0.3989, 0.8645], ["Cl", "4h", 0, 0.2162, 0.5]], "relaxed_in": "r²SCAN+rVV10", "starting_structure": "a calculated one from the Materials Project"}, "ground_state": {"method": "r²SCAN+rVV10", "program": "our DFT code", "energy_above_hull_meV_per_atom": 0, "magnetic_order": "none"}, "notes_on_the_results": {"notes": ["The perfect crystal gains by a distortion that a defect or a carrier set off in another calculation, so it is probably unstable at 0 K, and these numbers are for the undistorted form.", "VASP then ran HSE06 on two of the defect's structures and on the perfect cell, with the atoms held. Those are the states that were stable in r²SCAN or might become so, and the hybrid hasn't tested any other charge. The valence-band top is the perfect cell's highest level, moved by r²SCAN's step from its k-point to the true top, and the gap of 6.4 eV is HSE06's by our DFT code.", "As the Fermi level rises through the gap, the defect's charge goes from 0 to −1. (0/−1) lies 0.90 eV above the valence-band top and 5.47 eV below the conduction-band bottom. No positive state was found to be stable in the gap.", "Counting from the valence-band top, the study from r²SCAN+rVV10's energies, in the same gap, has (0/−1) at 1.09 eV.", "At a charge of −1, it has 2 N at 2.09 Å and 4 Cl at 2.65 to 2.70 Å, where Mg had 2 N at 2.14 Å and 4 Cl at 2.55 Å. At a charge of 0, with one unpaired electron and 71% of the atoms' spin on one N, it has 1 N at 1.96 Å and 4 Cl at 2.55 to 2.59 Å, where Mg had 2 N at 2.14 Å and 4 Cl at 2.55 Å (of which 1 N is now 2.68 Å away), and lies 0.4 Å off the site.", "HSE06 often makes so wide a gap too narrow, by a few tenths of an eV or, in the widest, by over 2 eV, so levels may lie further from one edge or both than is given, and one just inside the true gap may be missed.", "The remaining notes are on the crystal's structure and ground state.", "The crystal's relaxation began in space group C2 with 11 atoms in the primitive cell, and ended within 0.03 Å of the higher symmetry of space group C2/m."], "on_the_method": {"known_error": "Only two deep acceptors' levels were checked, which were 0.06 and 0.13 eV deeper than measured."}}, "run_times": {"this_property": ["Our DFT code, r²SCAN single point, 2 runs (11 atoms): 6 s (72 k-points) and 12 s (320 k-points) on 4 vCPUs (Intel Xeon).", "Our DFT code, r²SCAN single point with band energies, 3 runs (11 atoms): from 7 s (72 k-points, bands at 5 k-points) to 11 s (72 k-points, bands at 151 k-points) on 4 vCPUs (Intel Xeon), summing to 27 s.", "Our DFT code, HSE06 single point (11 atoms, 54 k-points): 15 s on 16 vCPUs (Intel Xeon).", "Our DFT code, r²SCAN DFPT Γ-point phonons, permittivity and Born charges with their ground state (11 atoms, 72 k-points, further k-points of its own for the field's response): 19 s on 16 vCPUs (Intel Xeon).", "pydefect, finite-size charge corrections, 10 runs: 2 to 3 s each on 4 vCPUs, summing to 23 s.", "Its runs, timed or not, include those on the perfect crystal, and the semilocal search for the defect's structures."]}}